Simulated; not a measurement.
{"formula": "ZnCoGeO4", "space_group": "P4_122", "property": "Bader charges", "method": {"name": "r²SCAN+U (U = 2.3 eV on Co), with Bader's analysis of the density", "program": "our DFT code", "known_error": "In our tests on over 100 crystals, our DFT code's and VASP's mean charges of an element differed by 0.01 e in the median, and by about 0.3 e at most, in perchlorates, where our DFT code's match a calculation with all the electrons."}, "notes": ["A Bader charge is not an oxidation state: in a salt it's usually smaller, and in an alloy it also counts how the atoms share the space.", "Our own script averages the atoms' charges, and gives any maximum of the density on a bond between two like atoms of a non-metal or metalloid to those atoms.", "The remaining notes are on the crystal's structure and ground state.", "In our tests on oxides, the gap in r²SCAN with a U missed measured ones by 0.5 eV on average, and was about as often too wide as too narrow.", "r²SCAN+U can choose the wrong magnetic order, or give one to a crystal that really has none."], "structure": {"cell": {"a": 5.949, "c": 8.215}, "sites": [["Zn", "4c", 0.2511, 0.2511, 0.375], ["Co", "4a", 0, 0.2462, 0], ["Ge", "4b", 0.5, 0.2477, 0], ["O", "8d", 0.0321, 0.2724, 0.7473], ["O", "8d", 0.2709, 0.4794, 0.982]], "relaxed_in": "r²SCAN+U (U = 2.3 eV on Co)", "starting_structure": "a calculated one from the Open Quantum Materials Database"}, "values": {"mean_charges_e": {"Zn": 1.35, "Co": 1.38, "Ge": 2.51, "O": -1.31}, "mean_basin_volumes_Å3": {"Zn": 10.7, "Co": 8.9, "Ge": 6.1, "O": 11.7}}, "ground_state": {"method": "r²SCAN+U", "program": "our DFT code", "energy_above_hull_meV_per_atom": 0, "magnetic_order": "antiferromagnetic"}, "run_times": {"this_property": ["Our DFT code, r²SCAN+U single point with Bader charges (56 atoms, 96 k-points, spin-polarised): 2.3 min on 16 vCPUs (AMD EPYC)."]}}